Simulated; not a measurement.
{"formula": "Ba2Mg2B2TeO10", "space_group": "Cmce", "property": "shifts of the vibrations at Γ with pressure", "method": {"name": "harmonic modes at Γ, from force constants by perturbation theory in r²SCAN, in cells with 2% less and more volume, with the shape and atoms relaxed", "program": "The DFT code, with our own scripts for the modes and their slopes", "known_error": "In our tests on 14 insulators without moments, half of 62 measured slopes, all under 10 cm⁻¹ per GPa, were met within 0.4, and nine in ten within 1.1."}, "notes": ["A Grüneisen parameter is −d ln ν/d ln V, and a slope is that times the frequency over the bulk modulus, both at zero pressure and 0 K.", "In our tests, two codes' Grüneisen parameters differed by up to 0.15 for lines above 170 cm⁻¹, and mostly by up to 0.4 for those from 90 to 150, and none under 90 was compared. For a line near 90 cm⁻¹ that pressure softens fast, they were −5.9 and −4.4.", "Polar modes are taken at their transverse frequencies.", "The values leave out spin–orbit coupling.", "The remaining notes are on the crystal's structure and ground state.", "The gap in r²SCAN is typically 20 to 30% too narrow, by our tests."], "values": {"highest_mode_slope_cm-1_per_GPa": 7.5, "highest_mode_gruneisen_parameter": 0.6, "least_gruneisen_parameter_of_modes_from_50_cm-1": -0.2, "modes": [{"frequency_cm-1": 52, "symmetry": "Au", "allowed_in": "neither Raman nor infrared", "gruneisen_parameter": -0.2, "slope_cm-1_per_GPa": -0.1, "kinetic_energy_and_motion": "Ba 67%, Te 19%"}, {"frequency_cm-1": 65, "symmetry": "B1g", "allowed_in": "Raman", "gruneisen_parameter": 2.1, "slope_cm-1_per_GPa": 1.2, "kinetic_energy_and_motion": "O 85%"}, {"frequency_cm-1": 67, "symmetry": "B2g", "allowed_in": "Raman", "gruneisen_parameter": 5.7, "slope_cm-1_per_GPa": 3.6, "kinetic_energy_and_motion": "O 88%"}, {"frequency_cm-1": 70, "symmetry": "B1u", "allowed_in": "infrared", "gruneisen_parameter": 1.8, "slope_cm-1_per_GPa": 1.2, "kinetic_energy_and_motion": "Ba 89%"}, {"frequency_cm-1": 101, "symmetry": "B2u", "allowed_in": "infrared", "gruneisen_parameter": 2.6, "slope_cm-1_per_GPa": 2.5, "kinetic_energy_and_motion": "Ba 63%, O 20%"}, {"frequency_cm-1": 102, "symmetry": "B1g", "allowed_in": "Raman", "gruneisen_parameter": 2.1, "slope_cm-1_per_GPa": 2.0, "kinetic_energy_and_motion": "Ba 87%"}, {"frequency_cm-1": 103, "symmetry": "B3g", "allowed_in": "Raman", "gruneisen_parameter": 1.8, "slope_cm-1_per_GPa": 1.8, "kinetic_energy_and_motion": "Ba 96%"}, {"frequency_cm-1": 105, "symmetry": "Ag", "allowed_in": "Raman", "gruneisen_parameter": 1.7, "slope_cm-1_per_GPa": 1.7, "kinetic_energy_and_motion": "Ba 96%"}, {"frequency_cm-1": 105, "symmetry": "B2g", "allowed_in": "Raman", "gruneisen_parameter": 2.9, "slope_cm-1_per_GPa": 2.8, "kinetic_energy_and_motion": "Ba 91%"}, {"frequency_cm-1": 110, "symmetry": "B3u", "allowed_in": "infrared", "gruneisen_parameter": 2.2, "slope_cm-1_per_GPa": 2.3, "kinetic_energy_and_motion": "Ba 50%, O 27%"}, {"frequency_cm-1": 114, "symmetry": "Ag", "allowed_in": "Raman", "gruneisen_parameter": 1.3, "slope_cm-1_per_GPa": 1.4, "kinetic_energy_and_motion": "Ba 75%, O 17%"}, {"frequency_cm-1": 115, "symmetry": "B1g", "allowed_in": "Raman", "gruneisen_parameter": 2.2, "slope_cm-1_per_GPa": 2.3, "kinetic_energy_and_motion": "O 65%, Mg 19%; shifts BO₃ groups"}, {"frequency_cm-1": 129, "symmetry": "Au", "allowed_in": "neither Raman nor infrared", "gruneisen_parameter": 3.1, "slope_cm-1_per_GPa": 3.7, "kinetic_energy_and_motion": "O 40%, Ba 31%, Te 28%"}, {"frequency_cm-1": 132, "symmetry": "B3g", "allowed_in": "Raman", "gruneisen_parameter": 1.7, "slope_cm-1_per_GPa": 2.1, "kinetic_energy_and_motion": "Ba 97%"}, {"frequency_cm-1": 135, "symmetry": "B2u", "allowed_in": "infrared", "gruneisen_parameter": 1.8, "slope_cm-1_per_GPa": 2.2, "kinetic_energy_and_motion": "Ba 87%"}, {"frequency_cm-1": 142, "symmetry": "B1u", "allowed_in": "infrared", "gruneisen_parameter": 1.4, "slope_cm-1_per_GPa": 1.8, "kinetic_energy_and_motion": "Te 51%, O 38%"}, {"frequency_cm-1": 142, "symmetry": "B3u", "allowed_in": "infrared", "gruneisen_parameter": 0.6, "slope_cm-1_per_GPa": 0.8, "kinetic_energy_and_motion": "O 53%, Te 25%, Mg 17%"}, {"frequency_cm-1": 146, "symmetry": "B1u", "allowed_in": "infrared", "gruneisen_parameter": 1.5, "slope_cm-1_per_GPa": 2.0, "kinetic_energy_and_motion": "Ba 49%, Te 36%"}, {"frequency_cm-1": 147, "symmetry": "Ag", "allowed_in": "Raman", "gruneisen_parameter": 1.5, "slope_cm-1_per_GPa": 2.1, "kinetic_energy_and_motion": "O 47%, Mg 22%, Ba 21%"}, {"frequency_cm-1": 154, "symmetry": "B2u", "allowed_in": "infrared", "gruneisen_parameter": 1.4, "slope_cm-1_per_GPa": 2.0, "kinetic_energy_and_motion": "Te 72%, O 25%"}, {"frequency_cm-1": 189, "symmetry": "B2u", "allowed_in": "infrared", "gruneisen_parameter": 0.95, "slope_cm-1_per_GPa": 1.7, "kinetic_energy_and_motion": "O 54%, Te 18%, Mg 16%"}, {"frequency_cm-1": 196, "symmetry": "B3u", "allowed_in": "infrared", "gruneisen_parameter": 2.29, "slope_cm-1_per_GPa": 4.2, "kinetic_energy_and_motion": "Mg 85%"}, {"frequency_cm-1": 201, "symmetry": "B1g", "allowed_in": "Raman", "gruneisen_parameter": 2.69, "slope_cm-1_per_GPa": 5.0, "kinetic_energy_and_motion": "Mg 89%"}, {"frequency_cm-1": 212, "symmetry": "Au", "allowed_in": "neither Raman nor infrared", "gruneisen_parameter": 0.72, "slope_cm-1_per_GPa": 1.4, "kinetic_energy_and_motion": "O 79%"}, {"frequency_cm-1": 215, "symmetry": "B3g", "allowed_in": "Raman", "gruneisen_parameter": 2.73, "slope_cm-1_per_GPa": 5.4, "kinetic_energy_and_motion": "Mg 57%, O 35%"}, {"frequency_cm-1": 220, "symmetry": "B2g", "allowed_in": "Raman", "gruneisen_parameter": 1.63, "slope_cm-1_per_GPa": 3.3, "kinetic_energy_and_motion": "O 96%"}, {"frequency_cm-1": 221, "symmetry": "B3u", "allowed_in": "infrared", "gruneisen_parameter": 2.3, "slope_cm-1_per_GPa": 4.7, "kinetic_energy_and_motion": "O 97%; turns BO₃ groups"}, {"frequency_cm-1": 225, "symmetry": "B1g", "allowed_in": "Raman", "gruneisen_parameter": 2.5, "slope_cm-1_per_GPa": 5.2, "kinetic_energy_and_motion": "O 92%; turns BO₃ groups"}, {"frequency_cm-1": 231, "symmetry": "B3u", "allowed_in": "infrared", "gruneisen_parameter": 1.09, "slope_cm-1_per_GPa": 2.3, "kinetic_energy_and_motion": "O 89%"}, {"frequency_cm-1": 234, "symmetry": "B1g", "allowed_in": "Raman", "gruneisen_parameter": 1.38, "slope_cm-1_per_GPa": 3.0, "kinetic_energy_and_motion": "O 90%"}, {"frequency_cm-1": 238, "symmetry": "B1u", "allowed_in": "infrared", "gruneisen_parameter": 2.99, "slope_cm-1_per_GPa": 6.6, "kinetic_energy_and_motion": "Mg 77%"}, {"frequency_cm-1": 261, "symmetry": "Au", "allowed_in": "neither Raman nor infrared", "gruneisen_parameter": 0.61, "slope_cm-1_per_GPa": 1.5, "kinetic_energy_and_motion": "O 66%, Mg 24%"}, {"frequency_cm-1": 269, "symmetry": "B2g", "allowed_in": "Raman", "gruneisen_parameter": 0.37, "slope_cm-1_per_GPa": 0.9, "kinetic_energy_and_motion": "Mg 57%, O 37%"}, {"frequency_cm-1": 273, "symmetry": "B3g", "allowed_in": "Raman", "gruneisen_parameter": 0.76, "slope_cm-1_per_GPa": 1.9, "kinetic_energy_and_motion": "O 78%"}, {"frequency_cm-1": 283, "symmetry": "B1u", "allowed_in": "infrared", "gruneisen_parameter": 0.84, "slope_cm-1_per_GPa": 2.2, "kinetic_energy_and_motion": "O 66%; shifts BO₃ groups"}, {"frequency_cm-1": 283, "symmetry": "Ag", "allowed_in": "Raman", "gruneisen_parameter": 0.94, "slope_cm-1_per_GPa": 2.5, "kinetic_energy_and_motion": "O 80%"}, {"frequency_cm-1": 296, "symmetry": "Au", "allowed_in": "neither Raman nor infrared", "gruneisen_parameter": 0.78, "slope_cm-1_per_GPa": 2.1, "kinetic_energy_and_motion": "O 61%, Mg 26%"}, {"frequency_cm-1": 300, "symmetry": "B3u", "allowed_in": "infrared", "gruneisen_parameter": 0.78, "slope_cm-1_per_GPa": 2.2, "kinetic_energy_and_motion": "O 79%"}, {"frequency_cm-1": 304, "symmetry": "Ag", "allowed_in": "Raman", "gruneisen_parameter": 0.95, "slope_cm-1_per_GPa": 2.7, "kinetic_energy_and_motion": "O 88%"}, {"frequency_cm-1": 305, "symmetry": "B2u", "allowed_in": "infrared", "gruneisen_parameter": 0.99, "slope_cm-1_per_GPa": 2.8, "kinetic_energy_and_motion": "O 63%, Te 17%; shifts BO₃ groups"}, {"frequency_cm-1": 312, "symmetry": "B3g", "allowed_in": "Raman", "gruneisen_parameter": 0.69, "slope_cm-1_per_GPa": 2.0, "kinetic_energy_and_motion": "O 77%"}, {"frequency_cm-1": 321, "symmetry": "B1u", "allowed_in": "infrared", "gruneisen_parameter": 0.9, "slope_cm-1_per_GPa": 2.7, "kinetic_energy_and_motion": "O 87%; turns BO₃ groups"}, {"frequency_cm-1": 328, "symmetry": "B1u", "allowed_in": "infrared", "gruneisen_parameter": 0.83, "slope_cm-1_per_GPa": 2.5, "kinetic_energy_and_motion": "O 61%, Mg 20%"}, {"frequency_cm-1": 335, "symmetry": "B1g", "allowed_in": "Raman", "gruneisen_parameter": 3.47, "slope_cm-1_per_GPa": 10.8, "kinetic_energy_and_motion": "Mg 59%, O 34%"}, {"frequency_cm-1": 335, "symmetry": "B3u", "allowed_in": "infrared", "gruneisen_parameter": 3.39, "slope_cm-1_per_GPa": 10.5, "kinetic_energy_and_motion": "Mg 59%, O 34%"}, {"frequency_cm-1": 340, "symmetry": "B2g", "allowed_in": "Raman", "gruneisen_parameter": 1.44, "slope_cm-1_per_GPa": 4.5, "kinetic_energy_and_motion": "O 94%; turns BO₃ groups"}, {"frequency_cm-1": 347, "symmetry": "B2u", "allowed_in": "infrared", "gruneisen_parameter": 0.96, "slope_cm-1_per_GPa": 3.1, "kinetic_energy_and_motion": "O 80%; turns BO₃ groups"}, {"frequency_cm-1": 348, "symmetry": "B3g", "allowed_in": "Raman", "gruneisen_parameter": 0.83, "slope_cm-1_per_GPa": 2.7, "kinetic_energy_and_motion": "O 89%; turns BO₃ groups"}, {"frequency_cm-1": 348, "symmetry": "Ag", "allowed_in": "Raman", "gruneisen_parameter": 0.82, "slope_cm-1_per_GPa": 2.6, "kinetic_energy_and_motion": "O 88%; turns BO₃ groups"}, {"frequency_cm-1": 351, "symmetry": "Au", "allowed_in": "neither Raman nor infrared", "gruneisen_parameter": 3.36, "slope_cm-1_per_GPa": 10.9, "kinetic_energy_and_motion": "O 51%, Mg 37%"}, {"frequency_cm-1": 352, "symmetry": "B2g", "allowed_in": "Raman", "gruneisen_parameter": 3.31, "slope_cm-1_per_GPa": 10.8, "kinetic_energy_and_motion": "O 55%, Mg 34%"}, {"frequency_cm-1": 355, "symmetry": "B2u", "allowed_in": "infrared", "gruneisen_parameter": 0.39, "slope_cm-1_per_GPa": 1.3, "kinetic_energy_and_motion": "O 79%, Te 15%"}, {"frequency_cm-1": 372, "symmetry": "B1u", "allowed_in": "infrared", "gruneisen_parameter": 0.69, "slope_cm-1_per_GPa": 2.4, "kinetic_energy_and_motion": "O 61%, Te 27%"}, {"frequency_cm-1": 377, "symmetry": "B1g", "allowed_in": "Raman", "gruneisen_parameter": 0.86, "slope_cm-1_per_GPa": 3.0, "kinetic_energy_and_motion": "O 98%"}, {"frequency_cm-1": 382, "symmetry": "Au", "allowed_in": "neither Raman nor infrared", "gruneisen_parameter": 1.29, "slope_cm-1_per_GPa": 4.6, "kinetic_energy_and_motion": "O 96%; turns BO₃ groups"}, {"frequency_cm-1": 388, "symmetry": "B3g", "allowed_in": "Raman", "gruneisen_parameter": 1.84, "slope_cm-1_per_GPa": 6.6, "kinetic_energy_and_motion": "Mg 70%, O 24%"}, {"frequency_cm-1": 402, "symmetry": "Ag", "allowed_in": "Raman", "gruneisen_parameter": 2.02, "slope_cm-1_per_GPa": 7.5, "kinetic_energy_and_motion": "Mg 51%, O 43%"}, {"frequency_cm-1": 403, "symmetry": "B2g", "allowed_in": "Raman", "gruneisen_parameter": 1.08, "slope_cm-1_per_GPa": 4.0, "kinetic_energy_and_motion": "O 99%"}, {"frequency_cm-1": 404, "symmetry": "B2u", "allowed_in": "infrared", "gruneisen_parameter": 1.94, "slope_cm-1_per_GPa": 7.2, "kinetic_energy_and_motion": "Mg 47%, O 40%"}, {"frequency_cm-1": 406, "symmetry": "Au", "allowed_in": "neither Raman nor infrared", "gruneisen_parameter": 0.82, "slope_cm-1_per_GPa": 3.1, "kinetic_energy_and_motion": "O 83%, Te 17%"}, {"frequency_cm-1": 407, "symmetry": "B1u", "allowed_in": "infrared", "gruneisen_parameter": 2.31, "slope_cm-1_per_GPa": 8.7, "kinetic_energy_and_motion": "Mg 66%, O 26%"}, {"frequency_cm-1": 412, "symmetry": "B3u", "allowed_in": "infrared", "gruneisen_parameter": 0.81, "slope_cm-1_per_GPa": 3.1, "kinetic_energy_and_motion": "O 76%, Te 19%"}, {"frequency_cm-1": 419, "symmetry": "B3g", "allowed_in": "Raman", "gruneisen_parameter": 1.31, "slope_cm-1_per_GPa": 5.1, "kinetic_energy_and_motion": "O 53%, Mg 32%; shifts BO₃ groups"}, {"frequency_cm-1": 440, "symmetry": "B1u", "allowed_in": "infrared", "gruneisen_parameter": 0.69, "slope_cm-1_per_GPa": 2.8, "kinetic_energy_and_motion": "O 87%"}, {"frequency_cm-1": 455, "symmetry": "Ag", "allowed_in": "Raman", "gruneisen_parameter": 0.75, "slope_cm-1_per_GPa": 3.2, "kinetic_energy_and_motion": "O 99%"}, {"frequency_cm-1": 465, "symmetry": "B3g", "allowed_in": "Raman", "gruneisen_parameter": 0.82, "slope_cm-1_per_GPa": 3.5, "kinetic_energy_and_motion": "O 94%"}, {"frequency_cm-1": 466, "symmetry": "B2u", "allowed_in": "infrared", "gruneisen_parameter": 0.74, "slope_cm-1_per_GPa": 3.2, "kinetic_energy_and_motion": "O 90%"}, {"frequency_cm-1": 595, "symmetry": "B1g", "allowed_in": "Raman", "gruneisen_parameter": 0.7, "slope_cm-1_per_GPa": 3.9, "kinetic_energy_and_motion": "O 99%; stretches Te–O"}, {"frequency_cm-1": 603, "symmetry": "B2g", "allowed_in": "Raman", "gruneisen_parameter": 0.74, "slope_cm-1_per_GPa": 4.1, "kinetic_energy_and_motion": "O 100%; stretches Te–O"}, {"frequency_cm-1": 627, "symmetry": "B3g", "allowed_in": "Raman", "gruneisen_parameter": 0.5, "slope_cm-1_per_GPa": 2.9, "kinetic_energy_and_motion": "O 93%; bends BO₃ groups"}, {"frequency_cm-1": 631, "symmetry": "B2u", "allowed_in": "infrared", "gruneisen_parameter": 0.44, "slope_cm-1_per_GPa": 2.6, "kinetic_energy_and_motion": "O 91%; bends BO₃ groups"}, {"frequency_cm-1": 631, "symmetry": "B1u", "allowed_in": "infrared", "gruneisen_parameter": 0.47, "slope_cm-1_per_GPa": 2.7, "kinetic_energy_and_motion": "O 91%; bends BO₃ groups"}, {"frequency_cm-1": 634, "symmetry": "Ag", "allowed_in": "Raman", "gruneisen_parameter": 0.46, "slope_cm-1_per_GPa": 2.7, "kinetic_energy_and_motion": "O 92%; bends BO₃ groups"}, {"frequency_cm-1": 638, "symmetry": "Ag", "allowed_in": "Raman", "gruneisen_parameter": 0.52, "slope_cm-1_per_GPa": 3.1, "kinetic_energy_and_motion": "O 94%; bends BO₃ groups"}, {"frequency_cm-1": 639, "symmetry": "B2u", "allowed_in": "infrared", "gruneisen_parameter": 0.58, "slope_cm-1_per_GPa": 3.5, "kinetic_energy_and_motion": "O 88%; bends BO₃ groups"}, {"frequency_cm-1": 640, "symmetry": "B1u", "allowed_in": "infrared", "gruneisen_parameter": 0.56, "slope_cm-1_per_GPa": 3.3, "kinetic_energy_and_motion": "O 86%; bends BO₃ groups"}, {"frequency_cm-1": 641, "symmetry": "B3g", "allowed_in": "Raman", "gruneisen_parameter": 0.51, "slope_cm-1_per_GPa": 3.0, "kinetic_energy_and_motion": "O 95%; bends BO₃ groups"}, {"frequency_cm-1": 652, "symmetry": "B3u", "allowed_in": "infrared", "gruneisen_parameter": 0.73, "slope_cm-1_per_GPa": 4.4, "kinetic_energy_and_motion": "O 87%; stretches Te–O"}, {"frequency_cm-1": 656, "symmetry": "Au", "allowed_in": "neither Raman nor infrared", "gruneisen_parameter": 0.74, "slope_cm-1_per_GPa": 4.5, "kinetic_energy_and_motion": "O 87%; stretches Te–O"}, {"frequency_cm-1": 659, "symmetry": "B1u", "allowed_in": "infrared", "gruneisen_parameter": 0.67, "slope_cm-1_per_GPa": 4.1, "kinetic_energy_and_motion": "O 88%; stretches Te–O"}, {"frequency_cm-1": 672, "symmetry": "B3g", "allowed_in": "Raman", "gruneisen_parameter": 0.62, "slope_cm-1_per_GPa": 3.9, "kinetic_energy_and_motion": "O 97%; stretches Te–O"}, {"frequency_cm-1": 672, "symmetry": "Ag", "allowed_in": "Raman", "gruneisen_parameter": 0.62, "slope_cm-1_per_GPa": 3.9, "kinetic_energy_and_motion": "O 95%; stretches Te–O"}, {"frequency_cm-1": 689, "symmetry": "B2u", "allowed_in": "infrared", "gruneisen_parameter": 0.68, "slope_cm-1_per_GPa": 4.3, "kinetic_energy_and_motion": "O 83%; stretches Te–O"}, {"frequency_cm-1": 728, "symmetry": "B3u", "allowed_in": "infrared", "gruneisen_parameter": -0.07, "slope_cm-1_per_GPa": -0.5, "kinetic_energy_and_motion": "B 80%, O 20%; bends BO₃ groups"}, {"frequency_cm-1": 728, "symmetry": "B1g", "allowed_in": "Raman", "gruneisen_parameter": -0.07, "slope_cm-1_per_GPa": -0.5, "kinetic_energy_and_motion": "B 80%, O 20%; bends BO₃ groups"}, {"frequency_cm-1": 765, "symmetry": "B2g", "allowed_in": "Raman", "gruneisen_parameter": 0.02, "slope_cm-1_per_GPa": 0.2, "kinetic_energy_and_motion": "B 76%, O 23%; bends BO₃ groups"}, {"frequency_cm-1": 765, "symmetry": "Au", "allowed_in": "neither Raman nor infrared", "gruneisen_parameter": 0.02, "slope_cm-1_per_GPa": 0.2, "kinetic_energy_and_motion": "B 76%, O 24%; bends BO₃ groups"}, {"frequency_cm-1": 943, "symmetry": "B1u", "allowed_in": "infrared", "gruneisen_parameter": 0.5, "slope_cm-1_per_GPa": 4.3, "kinetic_energy_and_motion": "O 97%; stretches B–O symmetrically"}, {"frequency_cm-1": 945, "symmetry": "B3g", "allowed_in": "Raman", "gruneisen_parameter": 0.5, "slope_cm-1_per_GPa": 4.4, "kinetic_energy_and_motion": "O 99%; stretches B–O symmetrically"}, {"frequency_cm-1": 959, "symmetry": "Ag", "allowed_in": "Raman", "gruneisen_parameter": 0.51, "slope_cm-1_per_GPa": 4.5, "kinetic_energy_and_motion": "O 98%; stretches B–O symmetrically"}, {"frequency_cm-1": 961, "symmetry": "B2u", "allowed_in": "infrared", "gruneisen_parameter": 0.52, "slope_cm-1_per_GPa": 4.6, "kinetic_energy_and_motion": "O 98%; stretches B–O symmetrically"}, {"frequency_cm-1": 1193, "symmetry": "B1u", "allowed_in": "infrared", "gruneisen_parameter": 0.57, "slope_cm-1_per_GPa": 6.3, "kinetic_energy_and_motion": "B 72%, O 28%; stretches B–O antisymmetrically"}, {"frequency_cm-1": 1229, "symmetry": "Ag", "allowed_in": "Raman", "gruneisen_parameter": 0.56, "slope_cm-1_per_GPa": 6.4, "kinetic_energy_and_motion": "B 71%, O 29%; stretches B–O antisymmetrically"}, {"frequency_cm-1": 1244, "symmetry": "B2u", "allowed_in": "infrared", "gruneisen_parameter": 0.56, "slope_cm-1_per_GPa": 6.4, "kinetic_energy_and_motion": "B 70%, O 30%; stretches B–O antisymmetrically"}, {"frequency_cm-1": 1275, "symmetry": "B3g", "allowed_in": "Raman", "gruneisen_parameter": 0.55, "slope_cm-1_per_GPa": 6.4, "kinetic_energy_and_motion": "B 70%, O 29%; stretches B–O antisymmetrically"}, {"frequency_cm-1": 1343, "symmetry": "B1u", "allowed_in": "infrared", "gruneisen_parameter": 0.59, "slope_cm-1_per_GPa": 7.3, "kinetic_energy_and_motion": "B 71%, O 29%; stretches B–O antisymmetrically"}, {"frequency_cm-1": 1345, "symmetry": "B3g", "allowed_in": "Raman", "gruneisen_parameter": 0.57, "slope_cm-1_per_GPa": 7.1, "kinetic_energy_and_motion": "B 71%, O 29%; stretches B–O antisymmetrically"}, {"frequency_cm-1": 1350, "symmetry": "B2u", "allowed_in": "infrared", "gruneisen_parameter": 0.6, "slope_cm-1_per_GPa": 7.5, "kinetic_energy_and_motion": "B 75%, O 25%; stretches B–O antisymmetrically"}, {"frequency_cm-1": 1350, "symmetry": "Ag", "allowed_in": "Raman", "gruneisen_parameter": 0.6, "slope_cm-1_per_GPa": 7.5, "kinetic_energy_and_motion": "B 75%, O 25%; stretches B–O antisymmetrically"}], "bulk_modulus_GPa": 108, "percent_change_of_axes_for_1_percent_of_volume": {"a": 0.51, "b": 0.26, "c": 0.23}}, "structure": {"cell": {"a": 6.184, "b": 10.406, "c": 12.959}, "sites": [["Ba", "8f", 0, 0.1628, 0.435], ["Mg", "8e", 0.25, 0.4138, 0.25], ["B", "8f", 0, 0.1611, 0.1976], ["Te", "4a", 0, 0, 0], ["O", "8f", 0, 0.0495, 0.2525], ["O", "8f", 0, 0.1582, 0.0891], ["O", "8f", 0, 0.2209, 0.7427], ["O", "16g", 0.2203, 0.079, 0.9185]], "relaxed_in": "r²SCAN", "starting_structure": "a calculated one from the Open Quantum Materials Database"}, "ground_state": {"method": "r²SCAN", "program": "dft", "energy_above_hull_meV_per_atom": 0, "magnetic_order": "none"}, "notes_on_the_results": {"notes": ["A separate calculation of its harmonic spectrum, by frozen waves, found no imaginary mode at its own wavevectors."]}, "run_times": {"this_property": ["r²SCAN relaxation in a fixed cell, 6 runs (34 atoms, 108 k-points): from 17 s (1 step) to 37 s (6 steps) on 16 vCPUs (AMD EPYC), summing to 2.8 min.", "r²SCAN DFPT Γ-point phonons with their ground state, 3 runs (34 atoms, 24 k-points): 72 to 94 s each on 16 vCPUs (Intel Xeon), summing to 4.0 min.", "Together these used 1.8 vCPU-hours."]}}